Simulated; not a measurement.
{"property": "migration barrier, by several methods", "host": "ZnSe", "host_structure": "zinc-blende", "defect": "interstitial Hf", "charge": 4, "unpaired_electrons": 0, "definition": "The highest point of the lowest path that was found on which the guest can travel without end in at least one direction, counted from the defect's lowest form (a form is a relaxed local minimum), at a fixed charge and spin. As for diffusion in equilibrium, the path needn't pass through that form, though a guest that starts there has to get out of it first. The guest may take a host atom's site while that atom stays beside it (within 3.3 Å for the lowest form, unless the path has a lower one, and about 4.7 Å on the way, or 0.3 Å more in the larger cell). It leaves out the energy to form the defect, and any trapping at others. That path is r²SCAN's, for travel in all three dimensions. A rough first look in r²SCAN tried the charges +4, +3, +2, +1 and 0. This one was taken as the lowest of those over part of the gap. It needn't be the stable one at a given Fermi level.", "in_every_method": "The structures are r²SCAN's, in fixed supercells on the host's r²SCAN lattice, and the other methods' values are at those. A method shares the doubts of those that it builds on. There is no zero-point, thermal or spin–orbit term, and the two functionals have no added dispersion term. The values are for supercells with no spin polarisation, and a state with opposite moments on two parts of the defect can be lower. A charged cell has a uniform background, and no correction, which would nearly cancel in a barrier.", "check_against_measurements": "Only the two functionals were set against measurements of anything like this defect. The search can miss a lower form or path, which no later method would mend, and a measured barrier can include trapping or be along a harder direction.", "methods": [{"method": "r²SCAN", "program": "dft", "how": "Plane-wave PAW DFT, on the host's r²SCAN lattice, with the supercell fixed and all atoms free. Forms were relaxed from many starts and joined by climbing-image elastic bands, in r²SCAN at 420 eV, in 64 sites with 2×2×2 k-points. The search then went on from its low forms and hops in 128 sites with one mean-value k-point. In all it took 117 relaxations and 64 bands in r²SCAN. r²SCAN's barrier is from single points on the deciding structures, at 520 eV with 2×2×2 k-points. Those runs were made earlier, and aren't among the times below.", "known_error": "It missed 10 loosely measured barriers of interstitials, most in nitrides, by 0.43 eV on average (at worst 1.15 too low).", "doubts": ["Some of these results are doubtful; see the notes after them."], "barrier_eV": 0.94, "notes_on_the_results": {"doubts": ["In r²SCAN a form with the displaced host atom further from the guest, or the host further rearranged, lies up to 0.1 eV below the lowest compact form. It isn't the zero here, so the barrier may be too low by that much, or the defect may break up before it travels."]}}, {"method": "HSE06", "program": "dft", "how": "r²SCAN's value, plus the change from r²SCAN to HSE06 in self-consistent single points, in 64 sites at 520 eV with 2×2×2 k-points.", "known_error": "With its own structures it did about as well as r²SCAN on those.", "barrier_eV": 0.94}, {"method": "RPA+ on r²SCAN's orbitals", "program": "dft", "how": "r²SCAN's value, plus the change from r²SCAN to exact exchange with random-phase correlation and a local short-range correction, evaluated once on r²SCAN's orbitals. That is for the whole cell of 64 sites at 500 eV, without the cores' correlation, at the one k-point (½, ½, 0).", "known_error": "It wasn't checked on this sort of defect, and was no nearer than r²SCAN to other guests' measured barriers. Another k-point moved its change by up to 0.24 eV in a test with a small gap, and by 0.03 or less in four others.", "barrier_eV": 0.94, "each_run_with_its_scf": ["36.2 minutes on 32 vCPUs, with 26 GiB", "38.7 minutes on 32 vCPUs, with 26 GiB"]}, {"method": "RPA+ on HSE06's orbitals", "program": "dft", "how": "HSE06's value, plus the change from HSE06 to exact exchange with random-phase correlation and a local short-range correction, evaluated once on HSE06's orbitals. That is for the whole cell of 64 sites at 500 eV, without the cores' correlation, at the one k-point (½, ½, 0).", "known_error": "It wasn't checked on this sort of defect, and was no nearer than r²SCAN to other guests' measured barriers. Other k-points moved its change by up to 0.05 eV in five hops in Si and Ge.", "barrier_eV": 0.95, "each_run_with_its_scf": ["47.8 minutes on 32 vCPUs, with 34 GiB", "50.6 minutes on 32 vCPUs, with 34 GiB"]}, {"method": "CCSD(T) embedded in RPA+", "program": "dft", "how": "The value in RPA+ on HSE06's orbitals, plus the change when coupled cluster with singles, doubles and perturbative triples replaces it for a region around the defect, in the same cell and at the same k-point. It keeps about 8 to 11 virtual natural orbitals for each occupied one, with an MP2 correction for more. The rest of the crystal stays in RPA+.", "known_error": "It wasn't checked on this sort of defect, and was no nearer than r²SCAN to other guests' measured barriers. A larger region or more virtual orbitals moved it by up to 0.03 eV in five simple closed-shell hops.", "why_null": "It wasn't run, since a region of whole shells, with all the nearest neighbours of the atoms that change, would have over about 48 occupied orbitals, the limit that was set for these machines' memory.", "barrier_eV": null}], "structures": {"about": "r²SCAN's places in the smaller cell, in Å, of the atoms near the change, at the minimum and then at the saddle, where like atoms are paired by nearness. The saddle needn't lie beside the minimum, so the arrows needn't show a single hop, and an atom's periodic image may be nearer to the guest than the place that is shown.", "unit_cell_ang": [[5.666, 0.0, 0.0], [0.0, 5.666, 0.0], [0.0, 0.0, 5.666]], "supercell_ang": [[0.0, -11.332, 0.0], [-11.332, 0.0, 0.0], [0.0, 0.0, -11.332]], "atoms": ["Hf 0.00 0.00 0.00 → 0.74 -0.75 -2.10", "Zn 0.00 0.00 -3.12 → 0.04 -0.04 -5.62", "Se 1.45 -1.45 -4.28 → 1.56 -1.57 -4.38", "Se -1.46 1.45 -4.28 → -1.20 1.19 -3.95", "Se 1.45 1.45 -7.05 → 1.40 1.42 -7.08", "Se -1.46 -1.45 -7.05 → -1.42 -1.40 -7.08", "Se -1.44 -1.44 -1.43 → -1.54 -1.49 -1.35", "Se 1.44 1.44 -1.44 → 1.48 1.53 -1.35", "Se 1.44 -1.44 1.44 → 1.39 -1.40 1.30", "Se -1.44 1.44 1.44 → -1.45 1.45 1.43", "Zn -2.84 0.00 -5.66 → -2.88 0.03 -5.52", "Zn 0.00 2.84 -5.66 → -0.04 2.88 -5.52", "Zn 0.00 0.00 -8.21 → -0.01 0.01 -8.64", "Zn 2.84 0.00 -5.66 → 3.07 0.11 -5.80", "Zn 0.00 -2.84 -5.67 → -0.11 -3.08 -5.80", "Zn 0.00 3.12 0.00 → -0.09 2.91 0.08", "Zn 0.00 -3.12 0.00 → -0.11 -2.94 0.11", "Zn -3.12 0.00 0.00 → -2.92 0.09 0.08", "Zn 3.12 0.00 0.00 → 2.94 0.11 0.11"]}, "run_times": ["r²SCAN single point, in the DFT code, 2 runs (65 atoms): 32 to 35 s each on 16 vCPUs (AMD EPYC).", "HSE06 single point, in the DFT code, 2 runs (65 atoms): 183 to 224 s each on 16 vCPUs (AMD EPYC).", "RPA+ single point on r²SCAN's orbitals, in the DFT code, 2 runs (65 atoms): 2,173 to 2,322 s each on 32 vCPUs (AMD EPYC).", "RPA+ single point on HSE06's orbitals, in the DFT code, 2 runs (65 atoms): 2,872 to 3,036 s each on 32 vCPUs (AMD EPYC)."]}